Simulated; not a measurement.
{"formula": "Yb2MnS4", "space_group": "Fd-3m", "property": "relaxed structure and formation energy", "method": {"name": "r²SCAN", "program": "our DFT code", "known_error": "On magnetic metals in our tests, it missed measured formation enthalpies by 0.08 eV per atom and volumes by 2% on average."}, "notes": ["The values with spin–orbit coupling rest on a further run, with no atom moved and the spins started along c. All the others leave it out. In our tests on six compounds, our DFT code and VASP differed by 0.01 eV per atom on average in the coupling's effect on the formation energy.", "The hull is built from a list of measured and predicted phases of these elements, in the same method. Most of those were relaxed by a learned potential and then loosely by DFT, which in a few left the potential's cell as it was.", "In our tests the cohesive energies of 22 transition metals missed by 0.4 eV per atom on average, and a compound carries its elements' errors in proportion.", "The states at the Fermi level are averaged over about 0.1 eV.", "The formation energy is relative to fcc Yb, antiferromagnetic δ-Mn (lower in r²SCAN than its usual form) and orthorhombic S₈.", "Our list of phases has no other structure of this formula, so none was compared.", "r²SCAN binds trivalent Yb too weakly, by about 0.6 eV for each Yb atom beyond its usual error, and divalent YbCl₂ by 0.4, in our tests against measurement. It also puts Yb's filled 4f levels too high, which narrows the gap of a compound of divalent Yb or closes it.", "r²SCAN can give a metal moments that are too large, or that the real one lacks, and can choose the wrong order."], "caution": "Some of these results are doubtful; see the notes after them.", "values": {"formation_energy_eV_per_atom": -1.761, "energy_above_hull_meV_per_atom": 54, "cohesive_energy_eV_per_atom": 4.49, "band_gap_eV": 0.0, "states_at_fermi_level_per_eV_per_atom": 0.73, "unenhanced_sommerfeld_coefficient_mJ_per_K2_per_mol_of_atoms": 1.72, "density_g_per_cm3": 5.38, "volume_Å3_per_atom": 23.35, "magnetic_order": "ferrimagnetic", "kind_of_order_is_decided_in_this_method": true, "formation_energy_with_spin_orbit_eV_per_atom": -1.791, "band_gap_with_spin_orbit_eV": 0.0, "states_at_fermi_level_with_spin_orbit_per_eV_per_atom": 0.71, "dimensions_of_bonding": 3, "is_polar": false, "nearest_neighbours_Å": {"Mn–S": 2.43, "Yb–S": 2.7}, "neighbours": {"Yb": "6 S at 2.70 Å [YbS₆ octahedron]", "Mn": "4 S at 2.43 Å [MnS₄ tetrahedron]", "S": "1 Mn at 2.43 Å and 3 Yb at 2.70 Å"}, "shortest_distances_of_other_pairs_Å": {"Yb–Yb": 3.87}, "lowest_mixture_of_other_formulas": [{"formula": "Yb8S11", "space_group": "Cmcm", "share_of_atoms": 0.679, "formation_energy_eV_per_atom": -2.197, "structure_is_by_analogy": true}, {"formula": "MnS", "space_group": "F-43m", "share_of_atoms": 0.214, "formation_energy_eV_per_atom": -1.12, "structure_is_from": "the Materials Project"}, {"formula": "MnS2", "space_group": "P-3m1", "share_of_atoms": 0.107, "formation_energy_eV_per_atom": -0.782, "structure_is_by_analogy": true}], "energy_above_that_mixture_meV_per_atom": 54}, "measured": ["Measured at an unlisted temperature: a = 10.949 Å (Patrie et al., Comptes Rendus Hebdomadaires des Seances de l'Academie des Sciences 258, 2585, 1964; COD 1536474). The relaxed volume is 0.4% smaller. Only the cell is compared, since that entry's coordinates are uncertain.", "Measured: density 5.36 g/cm³ (spinel)."], "structure": {"origin_choice": 2, "cell": {"a": 10.935}, "sites": [["Yb", "16c", 0, 0, 0], ["Mn", "8b", 0.375, 0.375, 0.375], ["S", "32e", 0.2469, 0.2469, 0.2469]], "relaxed_in": "r²SCAN", "before_relaxation": {"source": "a calculated one from the Materials Project", "space_group": "Fd-3m", "origin_choice": 2, "cell": {"a": 10.893}, "sites": [["Yb", "16c", 0, 0, 0], ["Mn", "8b", 0.375, 0.375, 0.375], ["S", "32e", 0.257, 0.257, 0.257]]}}, "notes_on_the_results": {"notes": ["DFT reaches this structure both by itself and after a learned potential has taken the relaxation's first steps. No distortion of lower symmetry was looked for, except any that an order of spins or orbitals brings, so the crystal may be unstable against one.", "Through its 6 S, Yb shares edges with 6 Yb, and corners with 6 Mn. Through its 4 S, Mn shares corners with 12 Yb.", "The MnS in the mixture lies 45 meV per atom below its usual form, which is in space group Fm-3m (COD 9008675).", "The relaxed crystal is itself among the listed phases, one from the Materials Project, and the Materials Project or the COD lists a sample in its space group.", "In its magnetic order, a distortion strains the crystal by up to 0.3%, which is averaged out in the structure that is given.", "With an open 4f shell on Yb, the crystal may really have a gap: in our tests r²SCAN left none in NaYbS₂, to which HSE06 gave 2.2 eV."]}, "run_times": {"relaxation_and_ground_state": ["Our DFT code, r²SCAN single point, 15 runs (14 atoms, spin-polarised): from 26 s (3×3×3 k-mesh) to 6.6 min (4×4×4 k-mesh, light settings) on 4 vCPUs (AMD EPYC), summing to 33 min.", "Our DFT code, r²SCAN single point, 8 runs (14 atoms, spin-polarised): from 43 s (5×5×5 k-mesh, light settings) to 8.8 min (300 k-points) on 16 vCPUs (AMD EPYC), summing to 26 min.", "Our DFT code, r²SCAN relaxation, 5 runs (14 atoms, spin-polarised): from 64 s to 4.4 min (both of those: 5×5×5 k-mesh, 5 steps) on 16 vCPUs (AMD EPYC), summing to 14 min.", "Our DFT code, r²SCAN single point with band energies, 2 runs (14 atoms, 300 k-points, spin-polarised): 6.2 min (bands at 51 k-points) and 7.0 min (bands at 153 k-points) on 16 vCPUs (AMD EPYC).", "Our DFT code, r²SCAN single point with density of states (14 atoms, 4×4×4 k-mesh, 8×8×8 k-mesh for the density of states, spin-polarised): 8.9 min on 16 vCPUs (AMD EPYC).", "Our DFT code, r²SCAN+SOC single point with density of states (14 atoms, 4×4×4 k-mesh, 8×8×8 k-mesh for the density of states): 72 min on 16 vCPUs (AMD EPYC).", "Together these used 38 vCPU-hours."]}}